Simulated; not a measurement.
{"formula": "La2ScCu2", "space_group": "P4/mbm", "property": "plasma frequency and Fermi velocity", "method": {"name": "r²SCAN", "program": "The DFT code and BoltzTraP2 26.3.1", "known_error": "In our tests on 28 metals, its plasma frequencies missed the measured ones by 13% in the median and were mostly too high, most of all in the magnets Fe and FeSn, at 1.7 and 2.6 times the measured."}, "notes": ["BoltzTraP2 interpolated the bands from 1377 irreducible k-points. The sums over the Fermi surface are at 300 K, without spin–orbit coupling. The plasma frequency is Drude's, unscreened. All electrons are taken to have one mean free path λ, which isn't calculated. Correlations that make electrons heavier are left out."], "structure": {"cell": {"a": 7.974, "c": 3.864}, "sites": [["La", "4g", 0.1787, 0.6787, 0], ["Sc", "2b", 0, 0, 0.5], ["Cu", "4h", 0.3823, 0.8823, 0.5]], "relaxed_in": "r²SCAN", "starting_structure": "a calculated one from the Alexandria database"}, "values": {"plasma_frequency_eV": 2.84, "rms_fermi_velocity_1e5_m_per_s": 2.73, "resistivity_times_mean_free_path_1e-16_ohm_m2": 17.7, "lowest_plasma_frequency_eV": 2.77, "highest_plasma_frequency_eV": 2.98, "resistivity_times_mean_free_path_along_best_axis_1e-16_ohm_m2": 15.5, "resistivity_times_mean_free_path_along_worst_axis_1e-16_ohm_m2": 19.0}, "ground_state": {"method": "r²SCAN", "program": "dft", "energy_above_hull_meV_per_atom": 97, "magnetic_order": "none"}, "notes_on_the_results": {"notes": ["The plasma frequency is 2.77 eV in the ab plane and 2.98 along c, with a root mean square of 2.84. On their own k-mesh, these sums have 1.02 states per eV and atom at the Fermi level.", "The resistivity times λ is 19.0 × 10⁻¹⁶ Ω m² in the ab plane and 15.5 along c, with a harmonic mean of 17.7."]}, "run_times": {"this_property": ["r²SCAN single point with band energies (10 atoms, 180 k-points, bands at 42 k-points): 22 s on 4 vCPUs (AMD EPYC).", "r²SCAN single point with band energies, 9 runs (10 atoms, 180 k-points): from 8 s (bands at 225 k-points) to 28 s (bands at 689 k-points) on 16 vCPUs, summing to 3.2 min.", "BoltzTraP2, band interpolation and Boltzmann transport, 5 runs (10 atoms): from 4 s (9 bands, 42 irreducible k-points) to 22 s (10 bands, 1,377 irreducible k-points) on 4 vCPUs (Intel Xeon), summing to 46 s.", "Together these used 55 vCPU-minutes."]}}